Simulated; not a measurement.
{"formula": "Ti2V(PO4)3", "space_group": "R-3c", "property": "magnetic ground state among collinear orders", "method": {"name": "r²SCAN+U (U = 1.4 eV on Ti and 1 eV on V)", "program": "dft", "known_error": "On oxides and halides with a U in our tests, it told rightly whether a magnet has a net moment or is an antiferromagnet in 158 of 184, missed measured ordered moments by 0.3 μB on average, and gave an order to 10 of 11 that really have none. Its competing phases and elements may have used any of our builds. Put on one zero, their energies agreed within 0.13 meV per atom in nine of ten, but about one magnetic run in fifty ended in another state."}, "notes": ["The moments are spins alone, and a site's is that within a sphere whose radius is about 0.4 of its atom's shortest bond.", "In our tests on oxides, the gap in r²SCAN with a U missed measured ones by 0.5 eV on average, and was about as often too wide as too narrow."], "caution": "Some of these results are doubtful; see the notes after them.", "values": {"magnetic_order": "ferrimagnetic", "kind_of_order_is_decided_in_this_method": false, "net_moment_μB_per_formula_unit": 2.0, "magnetisation_T": 0.11, "site_moments_μB": {"Ti": -0.36, "V": 2.33}, "list_of_orders": [{"order": "the ground state's order (spins opposed in all of the Ti–V pairs at 2.98 Å, none of the Ti–Ti pairs at 4.39 Å and all of the Ti–V pairs at 5.00 Å)", "energy_meV_per_magnetic_atom": -10.1}, {"order": "spins opposed in all of the Ti–V pairs at 2.98 Å, none of the Ti–Ti pairs at 4.39 Å and 1/3 of the Ti–V pairs at 5.00 Å", "energy_meV_per_magnetic_atom": -10.0}, {"order": "parallel spins", "energy_meV_per_magnetic_atom": 0}]}, "structure": {"cell": {"a": 8.616, "c": 20.692}, "sites": [["Ti", "12c", 0, 0, 0.1436], ["V", "6b", 0, 0, 0], ["P", "18e", 0.2939, 0, 0.25], ["O", "36f", 0.0062, 0.1964, 0.3105], ["O", "36f", 0.0185, 0.1847, 0.9235]], "relaxed_in": "r²SCAN+U (U = 1.4 eV on Ti and 1 eV on V)", "starting_structure": "a calculated one from the Materials Project"}, "ground_state": {"method": "r²SCAN+U", "program": "dft", "energy_above_hull_meV_per_atom": 15}, "notes_on_the_results": {"notes": ["By their coarse meshes of k-points, the list's energies can be several meV off.", "The magnetic order is undecided, since the lowest states are too close to rank with confidence. One of them has opposed spins and no net moment, and the values are for another. Spins are opposed in all of the Ti–V pairs at 2.97 Å.", "This is the lowest state found from 11 collinear starts. The list's distances and energies, per Ti or V atom, are from rougher runs with fewer k-points, on the structure relaxed from parallel spins. With the two compared states relaxed and with the full k-points, this state lies 10.7 meV per Ti or V atom below parallel spins. The list leaves out further states, from +0.5 up.", "The electrons with a U may settle in several states, and this is the lowest that a search found in this cell."]}}